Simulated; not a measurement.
{"formula": "LiTaO3", "space_group": "R3c", "property": "a dopant's or impurity's charge states, levels and formation energy", "of": {"defect": "Pb on Li's site"}, "series": ["Guests on Li's site in LiTaO3 (R3c)", "Pb on Li's site in different crystals"], "results": {"r²SCAN": {"method": {"name": "r²SCAN supercell at one k-point, searched from several starting structures in PBEsol, corrected for its size, and set against HSE06's band edges, with the energies of the states that are stable or nearly so from a larger supercell of 190 atoms", "program": "VASP 6.6.1 for the supercells and the alignment of the band edges, and our DFT code for the host's permittivities, gap in HSE06 and competing phases, with our own scripts for the search, the relaxations and the size correction", "known_error": "As it's run here, against 16 measured levels of s and p elements on a site (12 in Si or Ge), this method was 0.09 eV off on average, or 7% of the gap (34% at worst), where guessing mid-gap is 31% off. That passed our mark. It gave no value for 2 more. The tests of the method as it's run here weren't blind: the calculation, and our rules for which values count, were refined after results on those cases had been seen, though nothing was fitted to them. Formation energies were checked only for 8 interstitial 3d metals in Si, and were 0.43 eV (16%) from measured ones on average, and mostly too low.", "formation_energies": "They are VASP's, all lowered by 0.09 eV, which is our DFT code's difference from it on single points at a charge of +1, each with its own elements. That is because VASP's PAW files here are lighter."}, "values": {"host_band_gap_in_HSE06_eV": 5.44, "stable_charges": [3, 1], "further_charges_may_be_stable": true, "transition_levels": [{"charges": "+3/+1", "above_valence_band_eV": 2.49, "below_conduction_band_eV": 2.95}], "formation_energy_with_fermi_level_at_valence_band_top_eV": {"+3": -6.45, "+2": -3.74, "+1": -1.47}, "formation_energy_with_fermi_level_in_mid_gap_eV": 1.25, "growth_for_these_energies": {"favours_the_defect": "most", "chemical_potentials_from_elements_at_0_K_eV": {"Pb": 0.0, "Li": -2.27}, "in_equilibrium_with": ["elemental Pb", "solid PbTa₂O₆ (structure by analogy)"]}, "capture_of_a_carrier": {"charge_before": 3, "captures": "electron", "zero_phonon_line_eV": 2.73, "relaxation_energy_eV": 1.3, "mean_phonon_energy_meV": 65, "huang_rhys_factor": 19.9, "classical_barrier_to_nonradiative_capture_eV": 0.39, "emission_peak_if_radiative_eV": 1.43, "emission_width_at_300_K_eV": 0.74}}, "bader_charges": {"method": "Bader's partition of r²SCAN's density in our DFT code, on VASP's structures and spins, in units of e. They are usually much smaller than formal charges.", "by_the_cell's_charge": {"+3": {"guest": 2.18, "atom_that_it_replaces": 0.91, "nearest_neighbours": [{"element": "O", "count": 6, "mean_charge": -1.26, "in_the_perfect_crystal": -1.32}]}, "+1": {"guest": 1.41, "atom_that_it_replaces": 0.91, "nearest_neighbours": [{"element": "O", "count": 6, "mean_charge": -1.3, "in_the_perfect_crystal": -1.32}]}}}, "second_code": {"method": "Our DFT code repeated the stable states in r²SCAN as single points on VASP's structures and spins, with its own PAW files and its own energies of the elements. It then searched each for a lower electronic state, with the spin free and the atoms held. The structures, the band edges, any change in a larger supercell and any hydrogen-like estimate are taken from the first calculation, so those aren't checked.", "levels_above_valence_band": {"(+3/+1)": {"VASP_eV": 2.49, "dft_eV": 2.52, "difference_as_percent_of_the_gap": 0.6}}, "formation_energy_from_the_elements_in_mid_gap": {"VASP_eV": 3.62, "dft_eV": 3.53, "difference_as_percent": -2.5}, "search_by_charge": {"+3": "It found no state more than 0.05 eV lower.", "+1": "It found no state more than 0.05 eV lower."}}, "g0w0": {"method": "Our DFT code ran G₀W₀ from r²SCAN, without spin–orbit coupling, on the host's own cell, with a k-mesh of 3×3×3, and on the defect's closed shells, with the supercell's 80 sites and one k-point. A closed shell's quasiparticle gives the level with the atoms held, and our own code corrects that for the cell's size, taking its charge as a point. VASP's energy of the relaxation that follows is added where an electron leaves, and subtracted where one arrives. A level that takes several electrons at once is the mean of its steps. These levels weren't converged in the cell's size or checked against measurements, and a d or f level can depend strongly on the functional from which G₀W₀ starts.", "host's_gap_eV": 5.8, "levels": {"(+3/+1)": {"r²SCAN's_level_as_percent_of_HSE06's_gap": 46, "G₀W₀'s_level_above_its_valence_band_eV": 2.47, "as_percent_of_its_gap": 43, "steps": [{"from_charge": 3, "to_charge": 2, "G₀W₀'s_level_with_the_atoms_held_eV": 4.05, "r²SCAN's_relaxation_energy_eV": 1.3, "change_in_a_larger_supercell_eV": 0.01}, {"from_charge": 1, "to_charge": 2, "G₀W₀'s_level_with_the_atoms_held_eV": 1.37, "r²SCAN's_relaxation_energy_eV": 0.96, "change_in_a_larger_supercell_eV": -0.15}]}}}}, "HSE06": {"method": {"name": "HSE06 supercell at one k-point, with the atoms relaxed from where r²SCAN left them after a search in PBEsol, and corrected for its size, with r²SCAN's changes of energy in a larger supercell of 190 atoms", "program": "Our DFT code, after the semilocal runs in VASP 6.6.1, with our own scripts for the search, the relaxations and the size correction", "known_error": "As it's run here, against 18 measured levels of s and p elements on a site (13 in Si or Ge), this method was 0.08 eV off on average, or 9% of the gap (36% at worst), and mostly too high, where guessing mid-gap is 32% off. That passed our mark. The tests of the method as it's run here weren't blind: the calculation, and our rules for which values count, were refined after results on those cases had been seen, though nothing was fitted to them."}, "values": {"host_band_gap_eV": 5.43, "stable_charges": null, "transition_levels": [{"charges": "+3/+1", "above_valence_band_eV": 2.55, "below_conduction_band_eV": 2.88}, {"charges": "+1/0", "above_valence_band_eV": null, "below_conduction_band_eV": null}]}}, "DD-RSH-CAM": {"method": {"name": "DD-RSH-CAM supercell at one k-point, with the atoms relaxed from where r²SCAN left them after a search in PBEsol, and corrected for its size, with r²SCAN's changes of energy in a larger supercell of 190 atoms", "program": "Our DFT code, after the semilocal runs in VASP 6.6.1, with our own scripts for the search, the relaxations and the size correction", "known_error": "As it's run here, against 16 measured levels of s and p elements on a site (13 in Si or Ge), this method was 0.10 eV off on average, or 10% of the gap (42% at worst), and mostly too high, where guessing mid-gap is 31% off. That passed our mark. It gave no value for 2 more. The tests of the method as it's run here weren't blind: the calculation, and our rules for which values count, were refined after results on those cases had been seen, though nothing was fitted to them."}, "values": {"host_band_gap_eV": 6.54, "stable_charges": null, "transition_levels": [{"charges": "+3/+1", "above_valence_band_eV": 3.37, "below_conduction_band_eV": 3.17}, {"charges": "+1/0", "above_valence_band_eV": null, "below_conduction_band_eV": null}]}}}, "agreement": "This defect has no settled list of stable charges in HSE06 or DD-RSH-CAM, so the functionals aren't compared on those, or on whether it has donor or acceptor levels. The one level that can be compared is (+3/+1): r²SCAN, HSE06 and DD-RSH-CAM put it 46%, 47% and 52% of the way up their gaps, and differ by 6% of the gap. Levels that aren't settled in HSE06 and DD-RSH-CAM are left out of this comparison, and may differ more. These results aren't independent: the hybrids start from r²SCAN's structures and spins, or from each other's, and try no other charge, and r²SCAN takes HSE06's band edges.", "formation_energy_from_the_elements_in_mid_gap": {"about": "The guest comes from its element at 0 K, and any atom that it replaces returns to its own, so no compound limits their chemical potentials. The Fermi level is in the middle of HSE06's gap, and each method has its own lowest charge there. The elements have r²SCAN's structures and magnetic orders in each method, but for weak moments and moves worth under 0.05 eV, and any change that r²SCAN found in a larger supercell is added in each. Unless it's noted otherwise, the r²SCAN and rev-vdW-DF2 values are VASP's, shifted by our DFT code's difference from it on single points in r²SCAN. The HSE06 value comes from the same code and supercells as its levels, with no dispersion forces. The rev-vdW-DF2 value comes from single points in VASP on r²SCAN's structures and spins, at each charge within 0.5 eV of the lowest in r²SCAN. HSE06's and rev-vdW-DF2's formation energies haven't been checked against measurements.", "r²SCAN": {"program": "VASP, shifted towards our DFT code", "charge": 1, "energy_eV": 3.53}, "HSE06": {"no_value": "It isn't settled in this method."}, "rev-vdW-DF2": {"program": "VASP, shifted towards our DFT code", "charge": 1, "energy_eV": 3.51}, "agreement": {"on_the_sign": "they agree", "spread_eV": 0.02, "spread_as_percent_of_the_mean_size": 1}}, "explaining_quantities": {"about": "These are for the first supercell, and the charges that came out stable, except those whose energy is only an estimate. Each functional relaxes from the last one's structure, and stops once it's predicted to gain under 8 meV more (16 in r²SCAN, after its first step), so distances may be a few hundredths of an Å off its own minimum, or still the last one's. One k-point can split bonds that should be equal, by as much as 6% for a soft centre in a narrow gap, and so a splitting of that size doesn't show a real distortion. A guest's move off its site may be false too. Orbitals are Kohn–Sham ones at the supercell's one k-point, which misses the band edges, and count from that functional's own valence-band top with no correction for the cell's charge, so they aren't transition levels. The nearest atoms needn't all be bonded.", "host_band_edges_on_r²SCAN's_structure_with_the_mean_potentials_aligned": {"r²SCAN": {"valence_band_top_eV": 0.0, "conduction_band_bottom_eV": 4.33}, "HSE06": {"valence_band_top_eV": -0.72, "conduction_band_bottom_eV": 4.71}}, "host_static_permittivity_in_r²SCAN_principal_values": [34.2, 39.5, 39.5], "r²SCAN": {"moments_and_shares": "within VASP's atomic spheres", "nearest_atoms_of_the_replaced_atom_Å": {"O": [2.03, 2.03, 2.03, 2.27, 2.28, 2.28]}, "by_charge": {"+3": {"nearest_atoms_Å": {"O": [2.09, 2.09, 2.09, 2.27, 2.27, 2.27]}, "guest_off_its_site_Å": 0.1, "largest_move_of_a_host_atom_Å": 0.18, "the_cell's_moment_μB": 0, "highest_filled_orbital": {"eV": -0.09, "percent_on_the_guest": 0}, "lowest_empty_orbital": {"eV": 2.91, "percent_on_the_guest": 35}}, "+1": {"nearest_atoms_Å": {"O": [2.3, 2.32, 2.32, 2.59, 2.59, 2.6]}, "guest_off_its_site_Å": 0.44, "largest_move_of_a_host_atom_Å": 0.38, "the_cell's_moment_μB": 0, "highest_filled_orbital": {"eV": 1.42, "percent_on_the_guest": 30}, "lowest_empty_orbital": {"eV": 4.42, "percent_on_the_guest": 0}}}}, "HSE06": {"moments_and_shares": "Hirshfeld's and Voronoi's, in our DFT code", "nearest_atoms_of_the_replaced_atom_Å": {"O": [2.04, 2.04, 2.05, 2.28, 2.28, 2.29]}, "by_charge": {"+3": {"is_settled": false, "nearest_atoms_Å": {"O": [2.08, 2.08, 2.08, 2.25, 2.25, 2.25]}, "guest_off_its_site_Å": 0.07, "largest_move_of_a_host_atom_Å": 0.17, "the_cell's_moment_μB": 0, "highest_filled_orbital": {"eV": -0.09, "percent_on_the_guest": 0}, "lowest_empty_orbital": {"eV": 4.17, "percent_on_the_guest": 30}}, "+1": {"is_settled": false, "nearest_atoms_Å": {"O": [2.3, 2.31, 2.31, 2.58, 2.59, 2.59]}, "guest_off_its_site_Å": 0.42, "largest_move_of_a_host_atom_Å": 0.36, "the_cell's_moment_μB": 0, "highest_filled_orbital": {"eV": 1.74, "percent_on_the_guest": 29}, "lowest_empty_orbital": {"eV": 5.57, "percent_on_the_guest": 0}}}}, "DD-RSH-CAM": {"moments_and_shares": "Hirshfeld's and Voronoi's, in our DFT code", "nearest_atoms_of_the_replaced_atom_Å": {"O": [2.06, 2.06, 2.06, 2.28, 2.29, 2.3]}, "by_charge": {"+3": {"is_settled": false, "nearest_atoms_Å": {"O": [2.08, 2.08, 2.08, 2.22, 2.23, 2.23]}, "guest_off_its_site_Å": 0.04, "largest_move_of_a_host_atom_Å": 0.17, "the_cell's_moment_μB": 0, "highest_filled_orbital": {"eV": -0.07, "percent_on_the_guest": 0}, "lowest_empty_orbital": {"eV": 5.42, "percent_on_the_guest": 31}}, "+1": {"is_settled": false, "nearest_atoms_Å": {"O": [2.32, 2.32, 2.33, 2.59, 2.59, 2.59]}, "guest_off_its_site_Å": 0.41, "largest_move_of_a_host_atom_Å": 0.36, "the_cell's_moment_μB": 0, "highest_filled_orbital": {"eV": 1.94, "percent_on_the_guest": 31}, "lowest_empty_orbital": {"eV": 6.69, "percent_on_the_guest": 0}}}}}, "structure": {"host": {"relaxed_in": "r²SCAN", "relaxed_by": "our DFT code", "cell": {"a": 5.137, "c": 13.801}, "sites": [["Li", "6a", 0, 0, 0], ["Ta", "6a", 0, 0, 0.2171], ["O", "18b", 0.0471, 0.3436, 0.286]], "starting_structure": "a measured one from the Crystallography Open Database"}, "defect_in_r²SCAN": {"supercell_vectors_Å": [[5.137, -8.898, 0.0], [-5.137, -8.898, 0.0], [-5.137, -2.966, -9.201]], "the_16_nearest_atoms_from_the_guest_by_charge_Å": {"+3": [["O", -1.05, 1.7, -0.62], ["O", -0.94, -1.76, -0.62], ["O", 2.0, 0.06, -0.62], ["O", 0.59, -1.43, 1.65], ["O", 0.95, 1.23, 1.66], ["O", -1.54, 0.21, 1.66], ["Ta", 0.0, 0.0, 3.15], ["O", -3.19, 0.04, -0.54], ["Ta", 2.73, 1.56, 0.79], ["Ta", -2.71, 1.58, 0.8], ["O", 1.64, 2.75, -0.53], ["Ta", -0.01, -3.14, 0.79], ["O", 1.57, -2.79, -0.53], ["O", -1.63, -0.21, -2.81], ["O", 1.0, -1.31, -2.81], ["O", 0.64, 1.52, -2.81]], "+1": [["O", -1.1, -2.01, -0.26], ["O", 2.3, 0.08, -0.28], ["O", -1.22, 1.96, -0.28], ["O", 0.58, -1.48, 2.04], ["O", 0.99, 1.26, 2.04], ["O", -1.58, 0.24, 2.05], ["O", 0.99, -1.29, -2.43], ["O", -1.63, -0.21, -2.43], ["O", 0.62, 1.52, -2.44], ["O", 1.56, -2.75, -0.19], ["O", -3.17, 0.04, -0.2], ["O", 1.6, 2.74, -0.19], ["Ta", -0.03, -3.08, 1.14], ["Ta", 2.68, 1.53, 1.14], ["Ta", -2.68, 1.57, 1.14], ["Ta", 2.67, -1.56, -1.23]]}}}, "notes": {"on all the methods": ["Charges from +3 to +1 were calculated, in a supercell of 80 atoms whose images lie 10.3 Å apart. There, at one mean-value k-point, away from Γ, VASP relaxed 27 defect structures with PBEsol, and then, with r²SCAN, the best at each charge that the defect held. A relaxation stops, often at its first step in the second functional, once it is predicted to gain under 4 meV more in the first or 8 meV in the second (16 after its first step), and that gain is counted. One that runs out of steps may have up to 50 meV left. The size correction (after Kumagai and Oba) uses a static permittivity of 34 to 39 by axis. Of the structures in PBEsol, 12 began from random distortions, at charges of +3, +2 and +1. Where PBEsol left other forms near the best there, the lowest few were relaxed in r²SCAN too. Last, two in PBEsol began from the best structure of a nearby charge. That stage found no clearly lower state that is counted.", "Spin–orbit coupling is left out, and could move a level in the 6p shell of Pb by half an eV or more, though hardly one in its 6s shell.", "Only the nearest neighbours are listed, so longer bonds may be left out.", "Every value leaves out spin–orbit coupling, which in r²SCAN narrows the host's gap by 0.12 eV (3%).", "The host was relaxed with its symmetry kept. On a coarser k-mesh that both codes took, VASP's gap with the supercell's PAW files differs from our DFT code's in HSE06 by −0.098 eV (−1.8%), and in DD-RSH-CAM by −0.198 eV (−3.0%). The conduction-band bottom is set by our DFT code's gap, so depths below it from VASP's cells would change by as much against VASP's own.", "DD-RSH-CAM's share of exact exchange comes from the electronic permittivity in r²SCAN, and wasn't made self-consistent. Fitted to the screening in the random-phase approximation on r²SCAN's bands, its inverse range is 1.42 Å⁻¹.", "The search can still miss a lower structure. In 91 settled defects of a random sample, twelve further random starting structures at each charge that they held lowered the least energy at some Fermi level by over 0.1 eV in 11, in r²SCAN's first supercell. The median of those falls was 0.4 eV (17% of the gap), and the largest 1.9 eV. Counting unstable charges too, 27 of 424 states fell by over 0.1 eV. This record's values include no such further random structures.", "To scale any error here, 0.1 eV is 1.8% of this crystal's gap in HSE06. The tests and other runs of ours that the methods' notes cite mostly used earlier builds of the programs."], "on r²SCAN": ["Aligned by the mean electrostatic potential, HSE06's valence-band top lies 0.72 eV below r²SCAN's, and its conduction-band bottom 0.38 eV above r²SCAN's, whose gap is 4.33 eV with the supercell's settings. Unless it is said below, a deep level stays put while those edges move, so its depth changes by that edge's shift.", "With r²SCAN, VASP also relaxed the states that are stable or nearly so in a larger supercell, of 190 atoms whose images lie 13.7 Å apart, and corrected them likewise. That changed their energies by +0.08 eV at +3, +0.09 eV at +2 and −0.06 eV at +1. The results include those changes, while the structures and the relaxation that follows a capture are the first cell's. Any other charge takes the change of the nearest one that was repeated. Counting from the valence-band top, the first cell alone gave (+3/+1) at 2.56 eV; (+1/0) not settled.", "The level (+3/+1) takes more than one electron at once (negative U), and there the charge +2 lies 0.22 eV higher. It isn't known whether the defect can turn negative.", "At a charge of +3, it has 6 O at 2.09 to 2.27 Å, where Li had 6 O at 2.04 to 2.28 Å. At a charge of +1, it has 6 O at 2.30 to 2.60 Å, where Li had 6 O at 2.04 to 2.28 Å, and lies 0.4 Å off the site.", "At a charge of +3 the defect can capture an electron from the conduction-band bottom, which frees 2.73 eV. The atoms then move, by 3.3 amu^½ Å in mass-weighted distance, and give 1.30 eV to phonons, so the emission peaks at 1.43 eV. Of that relaxation, 0.39 eV is the correction for the cell's size, mostly for the ions' polarisation beyond it. The motion and its forces are only those within the cell. By the forces that set off that motion, the phonons' mean energy is 65 meV, and so the Huang–Rhys factor is 20. That makes the band 0.69 eV wide at half its height in the cold, and 0.74 eV at 300 K. The two states' parabolas cross 0.39 eV up, which is the classical barrier to capture without light. Any error in HSE06's gap passes into these energies. This capture is at the level (+3/+2), 2.71 eV above the valence-band top and 2.73 eV below the conduction-band bottom. That isn't among the levels above, since the state at a charge of +2 misses being stable by 0.22 eV where it comes nearest. In that state, with one unpaired electron and 77% of the atoms' spin on one Pb and three O, it has 6 O at 2.20 to 2.45 Å, where Li had 6 O at 2.04 to 2.28 Å, and lies 0.3 Å off the site. Stiff modes rule the phonons' mean energy, so the Huang–Rhys factor is a lower bound. In our tests of an earlier version of this method in GaN, emission peaks were 0.15 to 0.9 eV too low, or 4 to 26% of its gap.", "These further numbers aren't settled. With a calculated band mass of 1.6 free-electron masses, a hydrogen-like model would bind the electron at a charge of 0 by roughly 0.016 eV.", "No charge more negative than +1 was calculated. The defect may rearrange again to take more carriers, so which of those are stable isn't known.", "These numbers aren't settled, and are only for information. With the Fermi level at the valence-band top, the formation energy came out at 3.96 eV or less at a charge of 0. A bound isn't a run's energy, but that of the next charge with a weakly bound carrier added.", "O₂ is taken as no richer than at 1000 K and 1 bar, and all else is at 0 K. With the Fermi level less than 2.15 eV above the valence-band top its energy is below zero, so it would form until it had pushed the Fermi level back.", "In such a compound of Ta, HSE06's gap may be too wide as well as too narrow, and the levels' depths err with it. The edges' error also passes into the formation energies of charged states, and of those with a shallow or localised carrier.", "The chemical potentials rest on energies at 0 K in r²SCAN, by our DFT code, of the elements, the host and any competing phases, each relaxed within its symmetry and searched for lower magnetic states in small cells. Those phases were picked from lists of known and predicted crystals by earlier calculations and learned potentials' estimates, so one may have been missed. Unmeasured cells that seem to be only the host with a little of the guest weren't counted.", "The potentials depend on a compound of which our lists have no measured structure. If it isn't really so stable, the defect would usually cost less."], "on HSE06": ["Our DFT code then relaxed the perfect cell and three of the defect's structures in HSE06, on the same lattice. The perfect cell's atoms moved by up to 0.02 Å, which gained 0.08 eV, and the defect's structures were given the same moves beforehand. The valence-band top and the gap of 5.43 eV are HSE06's by our DFT code for the crystal's own cell, whose atoms were relaxed likewise, but on a k-mesh and with its symmetry kept. That narrowed the gap by 0.01 eV.", "The study in r²SCAN has these doubts. No charge more negative than +1 was calculated. The defect may rearrange again to take more carriers, so which of those are stable isn't known. The hybrid started only from its structures, so a level beside a charge of 0 isn't settled here either.", "At each structure's end our DFT code searched for a lower electronic state, with the net spin free. The atoms were held in that search, so it can miss a state that is lower only once they have moved. For the states that count it found none more than 0.03 eV lower.", "With r²SCAN, VASP also relaxed the states that are stable or nearly so in a larger supercell, of 190 atoms whose images lie 13.7 Å apart, and corrected them likewise. That changed their energies by +0.08 eV at +3, +0.09 eV at +2 and −0.06 eV at +1. HSE06 wasn't run in that cell, and its energies at those charges are given the same changes. Any other charge takes the change of the nearest one that was repeated.", "As the Fermi level rises through the gap, the defect's charge seems to go from +3 to +1, then 0. (+3/+1) lies 2.55 eV above the valence-band top and 2.88 eV below the conduction-band bottom. It takes more than one electron at once (negative U), and there the charge +2 lies 0.32 eV higher. (+1/0) isn't settled: at a charge of 0, its electron might trap itself in so polar a crystal, and no distortion that would trap it was calculated. It isn't known whether the defect can turn negative.", "Counting from the valence-band top, the study from r²SCAN's energies, in HSE06's gap of 5.44 eV on r²SCAN's structure, has (+3/+1) at 2.49 eV; (+1/0) not settled. Not all of that study's levels are settled.", "At a charge of +3, it has 6 O at 2.08 to 2.25 Å, where Li had 6 O at 2.05 to 2.29 Å. At a charge of +1, it has 6 O at 2.30 to 2.59 Å, where Li had 6 O at 2.05 to 2.29 Å, and lies 0.4 Å off the site.", "The defect's own relaxation in HSE06 gained 0.04 eV at +3, 0.04 eV at +2 and 0.02 eV at +1.", "The following capture's numbers are only for information, and aren't settled, since one of its two states isn't counted as stable. At a charge of +2 the defect can capture a hole from the valence-band top, which frees 2.87 eV. The atoms then move, by 3.6 amu^½ Å in mass-weighted distance, and give 1.34 eV to phonons, so the emission peaks at 1.53 eV. Of that relaxation, 0.40 eV is the correction for the cell's size, mostly for the ions' polarisation beyond it. The motion and its forces are only those within the cell. By the forces that set off that motion, the phonons' mean energy is 57 meV, and so the Huang–Rhys factor is 23. That makes the band 0.65 eV wide at half its height in the cold, and 0.73 eV at 300 K. The two states' parabolas cross 0.44 eV up, which is the classical barrier to capture without light. Any error in HSE06's gap passes into these energies. This capture is at the level (+3/+2), 2.87 eV above the valence-band top and 2.56 eV below the conduction-band bottom. That isn't among the levels above, since the state at a charge of +2 misses being stable by 0.32 eV where it comes nearest. In that state, with one unpaired electron and 75% of the atoms' spin on one Pb and three O, it has 6 O at 2.19 to 2.44 Å, where Li had 6 O at 2.05 to 2.29 Å, and lies 0.3 Å off the site.", "In such a compound of Ta, HSE06's gap may be too wide as well as too narrow, and the levels' depths err with it."], "on DD-RSH-CAM": ["Our DFT code then relaxed the perfect cell and three of the defect's structures in DD-RSH-CAM, on the same lattice. The perfect cell's atoms moved by up to 0.04 Å, which gained 0.30 eV, and the defect's structures were given the same moves beforehand. The valence-band top and the gap of 6.54 eV are DD-RSH-CAM's by our DFT code for the crystal's own cell, whose atoms were relaxed likewise, but on a k-mesh and with its symmetry kept. That narrowed the gap by 0.01 eV. DD-RSH-CAM's share of exact exchange falls from 100% at short range to 22% at long range, which is the inverse of the crystal's electronic permittivity, and is half way between at 0.3 Å. Where a band edge is made of d levels whose shell isn't full, DD-RSH-CAM's gap can be far too wide: by 1 to 3 eV in the monoxides from MnO to NiO (Liu et al., 2020, J. Phys.: Condens. Matter 32, 015502). In our tests it is 0.7 eV too wide in TiO₂, whose shell is empty, and in LiCoO₂, whose cobalt has no moment, it is 6.5 eV where HSE06 gives 4.2.", "The study in r²SCAN has these doubts. No charge more negative than +1 was calculated. The defect may rearrange again to take more carriers, so which of those are stable isn't known. The hybrid started only from its structures, so a level beside a charge of 0 isn't settled here either.", "At each structure's end our DFT code searched for a lower electronic state, with the net spin free. The atoms were held in that search, so it can miss a state that is lower only once they have moved. For the states that count it found none more than 0.03 eV lower.", "With r²SCAN, VASP also relaxed the states that are stable or nearly so in a larger supercell, of 190 atoms whose images lie 13.7 Å apart, and corrected them likewise. That changed their energies by +0.08 eV at +3, +0.09 eV at +2 and −0.06 eV at +1. DD-RSH-CAM wasn't run in that cell, and its energies at those charges are given the same changes. Any other charge takes the change of the nearest one that was repeated.", "As the Fermi level rises through the gap, the defect's charge seems to go from +3 to +1, then 0. (+3/+1) lies 3.37 eV above the valence-band top and 3.17 eV below the conduction-band bottom. It takes more than one electron at once (negative U), and there the charge +2 lies 0.34 eV higher. (+1/0) isn't settled: at a charge of 0, its electron might trap itself in so polar a crystal, and no distortion that would trap it was calculated. It isn't known whether the defect can turn negative.", "Counting from the valence-band top, the study from r²SCAN's energies, in HSE06's gap of 5.4 eV, has (+3/+1) at 2.49 eV; (+1/0) not settled. That puts (+3/+1) 2.95 eV below HSE06's conduction-band bottom. Not all of that study's levels are settled.", "At a charge of +3, it has 6 O at 2.08 to 2.23 Å, where Li had 6 O at 2.06 to 2.29 Å. At a charge of +1, it has 6 O at 2.32 to 2.59 Å, where Li had 6 O at 2.06 to 2.29 Å, and lies 0.4 Å off the site.", "The defect's own relaxation in DD-RSH-CAM gained 0.13 eV at +3, 0.09 eV at +2 and 0.05 eV at +1.", "The following capture's numbers are only for information, and aren't settled, since one of its two states isn't counted as stable. At a charge of +2 the defect can capture an electron from the conduction-band bottom, which frees 3.52 eV. The atoms then move, by 2.8 amu^½ Å in mass-weighted distance, and give 1.20 eV to phonons, so the emission peaks at 2.32 eV. Of that relaxation, 0.37 eV is the correction for the cell's size, mostly for the ions' polarisation beyond it. The motion and its forces are only those within the cell. By the forces that set off that motion, the phonons' mean energy is 68 meV, and so the Huang–Rhys factor is 18. That makes the band 0.67 eV wide at half its height in the cold, and 0.72 eV at 300 K. The two states' parabolas cross 1.1 eV up, which is the classical barrier to capture without light. Any error in DD-RSH-CAM's gap passes into these energies. This capture is at the level (+2/+1), 3.02 eV above the valence-band top and 3.52 eV below the conduction-band bottom. That isn't among the levels above, since the state at a charge of +2 misses being stable by 0.34 eV where it comes nearest. In that state, with one unpaired electron and 79% of the atoms' spin on one Pb and three O, it has 6 O at 2.19 to 2.43 Å, where Li had 6 O at 2.06 to 2.29 Å, and lies 0.3 Å off the site."]}, "run_times": ["HSE06 single point, with a search for lower states, in our DFT code, 2 runs (80 atoms): 294 to 482 s each on 8 vCPUs (AMD EPYC).", "HSE06 relaxation, with a search for lower states, in our DFT code, 4 runs (80 atoms): 239 to 2,434 s each on 8 vCPUs (AMD EPYC, Intel Xeon).", "HSE06 band edges of the host in our DFT code (10 atoms): 16 s on 16 vCPUs (AMD EPYC).", "HSE06 relaxation of the host's own cell in our DFT code (10 atoms): 72 s on 8 vCPUs (Intel Xeon).", "HSE06 band edges of the host in our DFT code (10 atoms): 183 s on 8 vCPUs (Intel Xeon).", "DD-RSH-CAM single point, with a search for lower states, in our DFT code, 2 runs (80 atoms): 382 to 613 s each on 8 vCPUs (AMD EPYC).", "DD-RSH-CAM relaxation, with a search for lower states, in our DFT code, 4 runs (80 atoms): 610 to 1,798 s each on 8 vCPUs (AMD EPYC).", "DD-RSH-CAM band edges of the host in our DFT code (10 atoms): 32 s on 16 vCPUs (AMD EPYC).", "DD-RSH-CAM relaxation of the host's own cell in our DFT code (10 atoms): 115 s on 8 vCPUs (AMD EPYC).", "DD-RSH-CAM band edges of the host in our DFT code (10 atoms): 120 s on 8 vCPUs (AMD EPYC).", "HSE06 single point of a reference in our DFT code, 2 runs (1 atoms): 10 to 18 s each on 8 vCPUs (AMD EPYC).", "r²SCAN single point, with a search for lower states, in our DFT code, 3 runs (80 atoms): 51 to 82 s each on 8 vCPUs (AMD EPYC, Intel Xeon).", "r²SCAN single point of a reference in our DFT code, 2 runs (1 atoms): 3 to 4 s each on 8 vCPUs (AMD EPYC).", "G₀W₀ of the host in our DFT code (10 atoms): 7 s on 16 vCPUs (AMD EPYC).", "G₀W₀ of a doped supercell in our DFT code, 2 runs (80 atoms): 138 to 241 s each on 16 vCPUs (Intel Xeon)."]}